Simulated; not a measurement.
{"material": "Fm-3m TaC(100) on P-6m2 WC(10-10)", "family": "joints between two conductors", "design": {"substrate": "WC", "film": "TaC", "fit": 1}, "method": "One abrupt interface between two stoichiometric slabs in vacuum, at 0 K, with the film strained to the substrate. Indices are on the axes of each space group's standard setting. Each crystal was relaxed beforehand in r²SCAN+rVV10 in VASP. The learned potential PET-MAD ranked its faces and endings, and with D3 chose the arrangement, and but for magnetic metals and some other magnets set the film's thinning and inner displacements and each slab's far face, which DFT holds as they are. r²SCAN+rVV10 in our DFT code (PAW, 480 eV, dipole correction) relaxed up to 6 Å on each side of the interface, and the same atoms of each slab alone, for up to three pairs of endings. The values are those of the pair with the highest work of separation less the cost of its two cuts, which is the potential's less what the bare slabs gain in DFT.", "check_against_measurements": {"summary": "The works were compared with published values for 30 pairs. The 6 pairs of solid elements, whose values rest on estimated surface energies, were 0.27 J/m² off (root mean square), but the 24 of a metal on a carbide, nitride or boride, mostly measured as liquid drops and then raised by 28% (the median by which the solid metals' calculated surface energies exceed their liquids' measured surface tensions), were 1.3 J/m² too high on average, and their differences hardly beat predicting none (1.15 against 1.26 J/m²). The work functions of 41 faces, nearly all of elements, were 0.31 eV off, and 0.11 eV too low on average. Works between other compounds, and the distance, are unchecked. About a fifth of the library was added after this comparison: most of its magnets, ordered alloys and semimetals, every crystal of over 24 atoms, and those with Pr, Nd or a noble gas.", "properties": {"work of separation": {"bar": "missed, with an error in a change of 1.18 J/m², against a bar of 0.45 and 1.44 for predicting no change", "least_change_taken_as_resolved": "1.45 J/m²"}, "contact potential": {"bar": "missed, with an error in a change of 0.41 eV, against a bar of 0.30 and 0.82 for predicting no change", "least_change_taken_as_resolved": "0.45 eV"}}}, "warnings": ["Nothing tests how far the two crystals would react in time, or whether this interface could be grown. Other faces, endings or oxygen contents can give very different values."], "substrate": {"formula": "WC", "space_group": "P-6m2", "lattice_lengths_A": [2.905, 2.905, 2.833], "face": "(10-10)", "cells_in_the_ending": 1, "outer_planes_before_relaxing": "C, W at 0.8 Å, C at 2.5 Å", "on_the_relaxed_bare_face": "each element's outermost atom lies at a depth of 0.0 Å for C and 0.6 Å for W", "bare_work_function_eV": 5.46}, "film": {"formula": "TaC", "space_group": "Fm-3m", "lattice_lengths_A": [4.455, 4.455, 4.455], "face": "(100)", "cells_in_the_ending": 1, "outer_planes_before_relaxing": "TaC, TaC at 2.2 Å", "on_the_relaxed_bare_face": "each element's outermost atom lies at a depth of 0.0 Å for C and 0.2 Å for Ta", "note": "The lattice lengths are the unstrained crystal's, and the bare levels the strained film's.", "bare_work_function_eV": 3.74}, "fit": "4 cells of TaC(100) on 5 of WC(10-10), with [01-1] along [1-21-6], in 41.1 Å² and 98 atoms; the film is strained by +3.1% and +0.5% in the plane and −0.3% along its normal", "values": {"work_of_separation_J_per_m2": 2.76, "shortest_distance_across_A": 1.54, "contact_potential_eV": -1.72}, "standard_errors": {}, "definitions": {"work_of_separation_J_per_m2": "The energy to part the interface into two relaxed slabs, with the film still strained.", "shortest_distance_across_A": "The shortest distance between an atom of the substrate and one of the film.", "contact_potential_eV": "The film's work function less the substrate's, on the bare faces that join."}, "search": ["the learned potential PET-MAD, with D3's dispersion, relaxed 32 placings, and has a work of separation of 2.33 J/m² for this one", "WC ends, before relaxing and in one cell of its face, in C, W at 0.8 Å, C at 2.5 Å", "TaC ends, before relaxing and in one cell of its face, in TaC, TaC at 2.2 Å"], "other_endings": [], "bonding": "shortest distance across 1.54 Å (C–C, the film's atom first); contacts within 1.17 times their covalent radii and 0.7 Å of both atoms' shortest: C–C 4.9 per nm² at 1.54–1.55 Å, Ta–C 9.7 per nm² at 2.16–2.42 Å, Ta–W 4.9 per nm² at 2.82–2.85 Å", "structure": {"cell_A": [[-5.666, 2.905, 0.0], [-2.833, -5.81, 0.0], [0.0, 0.0, 38.4]], "symbols": "W C W C W C W C W C W C W C W C W C W C W C W C W C W C W C W C W C W C W C W C W C W C W C W C W C Ta C Ta C Ta C Ta C Ta C Ta C Ta C Ta C Ta C Ta C Ta C Ta C Ta C Ta C Ta C Ta C Ta C Ta C Ta C Ta C Ta C Ta C Ta C Ta C", "substrate_atoms": 50, "positions_from_the_learned_potential_A": [[-5.67, -2.91, 7.29], [-4.25, -1.45, 8.02], [-5.67, -1.45, 9.72], [-4.25, -2.9, 10.58], [-5.67, -2.9, 12.25], [-4.25, -1.45, 13.09], [-5.66, -1.45, 14.78], [-4.25, -2.9, 15.62], [-5.67, -2.89, 17.26], [-4.14, -1.5, 18.36], [-5.67, -0.0, 7.29], [-4.25, 1.45, 8.02], [-5.67, 1.45, 9.72], [-4.25, -0.0, 10.58], [-5.67, 0.0, 12.25], [-4.25, 1.45, 13.09], [-5.66, 1.45, 14.77], [-4.26, -0.01, 15.62], [-5.65, 0.01, 17.31], [-4.22, 1.44, 17.95], [-2.84, -2.91, 7.29], [-1.42, -1.45, 8.02], [-2.83, -1.45, 9.72], [-1.42, -2.9, 10.58], [-2.83, -2.9, 12.25], [-1.42, -1.45, 13.09], [-2.83, -1.45, 14.77], [-1.42, -2.9, 15.6], [-2.82, -2.92, 17.27], [-1.44, -1.44, 17.94], [-2.84, -0.0, 7.29], [-4.25, -4.36, 8.02], [-2.83, 1.45, 9.72], [-1.42, -0.0, 10.58], [-2.83, 0.0, 12.25], [-4.25, -4.36, 13.09], [-2.83, 1.45, 14.77], [-1.41, 0.01, 15.61], [-2.83, 0.0, 17.28], [-4.36, -4.31, 18.34], [-0.0, -0.0, 7.29], [-7.09, -1.45, 8.02], [-2.83, -4.36, 9.72], [-7.09, -2.9, 10.58], [-2.83, -5.81, 12.25], [-7.08, -1.45, 13.09], [-2.83, -4.35, 14.78], [-7.09, -2.91, 15.59], [-0.01, -0.01, 17.3], [-7.09, -1.46, 18.05], [-4.95, -4.45, 30.9], [-4.24, 0.64, 31.11], [-1.41, -0.82, 28.78], [-4.95, -4.45, 28.85], [-4.95, -4.45, 26.62], [-2.83, -3.72, 26.62], [-1.43, -0.82, 24.42], [-4.94, -4.44, 24.35], [-4.91, -4.45, 22.09], [-1.45, -0.83, 22.21], [-1.36, -0.91, 20.04], [-4.86, -4.41, 19.79], [-7.78, -2.99, 30.9], [-1.41, -0.82, 31.11], [-4.25, 0.64, 28.78], [-7.79, -3.0, 28.85], [-7.79, -3.0, 26.62], [-5.66, -2.27, 26.62], [-4.23, 0.65, 24.41], [-7.8, -2.99, 24.44], [-7.81, -3.02, 22.28], [-4.2, 0.65, 22.2], [-4.25, 0.7, 20.01], [-7.84, -3.05, 20.09], [-3.54, -1.54, 30.9], [-5.66, -2.27, 31.11], [-2.83, -3.72, 28.78], [-3.54, -1.54, 28.85], [-3.54, -1.54, 26.62], [-1.41, -0.82, 26.62], [-2.82, -3.72, 24.41], [-3.55, -1.55, 24.36], [-3.58, -1.55, 22.1], [-2.82, -3.7, 22.16], [-2.71, -3.85, 19.97], [-3.62, -1.59, 19.8], [-6.37, -0.09, 30.9], [-2.83, -3.72, 31.11], [-5.66, -2.27, 28.78], [-6.37, -0.09, 28.85], [-6.37, -0.09, 26.62], [-4.25, 0.64, 26.62], [-5.67, -2.27, 24.41], [-6.36, -0.09, 24.44], [-6.35, -0.07, 22.29], [-5.67, -2.29, 22.16], [-5.79, -2.13, 19.98], [-6.3, -0.04, 20.09]], "relaxed_positions_A": [[-5.67, -2.91, 7.29], [-4.25, -1.45, 8.02], [-5.67, -1.45, 9.72], [-4.25, -2.9, 10.58], [-5.67, -2.9, 12.25], [-4.25, -1.45, 13.09], [-5.67, -1.46, 14.77], [-4.24, -2.91, 15.61], [-5.68, -2.9, 17.25], [-4.22, -1.49, 18.24], [-5.67, -0.0, 7.29], [-4.25, 1.45, 8.02], [-5.67, 1.45, 9.72], [-4.25, -0.0, 10.58], [-5.67, 0.0, 12.25], [-4.25, 1.45, 13.09], [-5.67, 1.45, 14.76], [-4.25, -0.01, 15.61], [-5.66, 0.01, 17.27], [-4.24, 1.43, 17.9], [-2.84, -2.91, 7.29], [-1.42, -1.45, 8.02], [-2.83, -1.45, 9.72], [-1.42, -2.9, 10.58], [-2.83, -2.9, 12.25], [-1.42, -1.45, 13.09], [-2.83, -1.45, 14.76], [-1.41, -2.91, 15.59], [-2.82, -2.9, 17.28], [-1.42, -1.43, 17.89], [-2.84, -0.0, 7.29], [-4.25, -4.36, 8.02], [-2.83, 1.45, 9.72], [-1.42, -0.0, 10.58], [-2.83, 0.0, 12.25], [-4.25, -4.36, 13.09], [-2.83, 1.45, 14.76], [-1.41, 0.01, 15.6], [-2.83, 0.01, 17.25], [-4.29, -4.32, 18.23], [-0.0, -0.0, 7.29], [-7.09, -1.45, 8.02], [-2.83, -4.36, 9.72], [-7.09, -2.9, 10.58], [-2.83, -5.81, 12.25], [-7.08, -1.45, 13.09], [-2.83, -4.35, 14.77], [-7.09, -2.9, 15.58], [-0.0, -0.01, 17.27], [-7.08, -1.46, 18.03], [-4.95, -4.46, 30.84], [-4.25, 0.62, 31.05], [-1.41, -0.83, 28.72], [-4.96, -4.46, 28.79], [-4.96, -4.46, 26.56], [-2.83, -3.74, 26.56], [-1.43, -0.87, 24.33], [-4.96, -4.46, 24.31], [-4.96, -4.45, 22.04], [-1.42, -0.84, 22.17], [-1.4, -0.95, 19.99], [-4.89, -4.42, 19.66], [-7.79, -3.01, 30.84], [-1.41, -0.83, 31.05], [-4.25, 0.62, 28.72], [-7.79, -3.01, 28.79], [-7.79, -3.01, 26.56], [-5.66, -2.28, 26.56], [-4.23, 0.66, 24.33], [-7.78, -3.01, 24.37], [-7.83, -3.0, 22.18], [-4.24, 0.63, 22.16], [-4.25, 0.7, 19.97], [-7.86, -3.09, 20.0], [-3.54, -1.56, 30.84], [-5.66, -2.28, 31.05], [-2.83, -3.74, 28.72], [-3.54, -1.56, 28.79], [-3.54, -1.56, 26.56], [-1.41, -0.83, 26.56], [-2.83, -3.76, 24.33], [-3.54, -1.56, 24.31], [-3.53, -1.59, 22.05], [-2.84, -3.72, 22.11], [-2.72, -3.89, 19.95], [-3.6, -1.62, 19.65], [-6.37, -0.1, 30.84], [-2.83, -3.74, 31.05], [-5.66, -2.28, 28.72], [-6.37, -0.11, 28.79], [-6.37, -0.11, 26.56], [-4.25, 0.62, 26.56], [-5.67, -2.26, 24.33], [-6.37, -0.1, 24.37], [-6.33, -0.1, 22.18], [-5.65, -2.31, 22.12], [-5.78, -2.12, 19.96], [-6.3, -0.02, 20.0]], "largest_force_eV_per_A": 0.077}, "run_times": ["structure search with the learned potential PET-MAD and D3 (98 atoms): 104 s on 16 vCPUs (Intel Xeon).", "r²SCAN+rVV10 relaxation of a slab in our DFT code, 3 runs (48 to 98 atoms): 40 to 383 s each on 16 vCPUs (AMD EPYC).", "r²SCAN+rVV10 single point of a slab in our DFT code, 3 runs (48 to 98 atoms): 34 to 139 s each on 16 vCPUs (AMD EPYC)."]}